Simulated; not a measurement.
{"formula": "KMnF4·H2O", "space_group": "C2/c", "property": "magnetic ordering temperature, exchange couplings and magnons", "method": {"name": "r²SCAN+U (U = 1.7 eV on Mn) fit to collinear orders' energies, with a classical Monte Carlo", "program": "The DFT code and UppASD 6.0.2", "known_error": "On oxides and fluorides with a U it was mostly too low, and came within a quarter of the measured ordering temperature for 7 of 9 in our first test but only 1 of 11 in a second, where it gave 0.1 to 2 times the measured one, and it was far too high for a ferromagnetic iodide."}, "notes": ["The couplings are from the energies of collinear orders, with the relaxed crystal held. 13 runs were made, in cells of up to 72 atoms. The k-meshes have 12 to 30 points.", "The Curie–Weiss temperature is much rougher than an ordering temperature, and can have the wrong sign where couplings compete.", "A coupling's neighbours are the number of such pairs that an atom of its first site has, on average.", "With the same couplings, quantum spins S would have mean-field and Curie–Weiss temperatures (S + 1)/S times as large as these classical ones.", "With a U the couplings and magnons may still be too strong. Classical spins order too low, which can hide that in the temperature.", "An element's sites are numbered as they come in the structure.", "The remaining notes are on the crystal's structure and ground state.", "In our tests on five chlorides and bromides, the gap in r²SCAN with a U was up to 1.5 eV too narrow. We have tested no fluoride, whose gap may be several eV too narrow.", "r²SCAN+U can choose the wrong magnetic order, or give one to a crystal that really has none."], "caution": "Some of these results are doubtful; see the notes after them.", "values": {"curie_temperature_K": null, "mean_field_temperature_K": 43, "curie_weiss_temperature_K": -40, "model_keeps_the_order": true, "magnon_bandwidth_meV": 5.6, "mean_spins_with_what_they_induce_μB": {"Mn1": 4.0, "Mn2": 4.0}, "chief_couplings": [{"pair": "Mn1–Mn2", "distance_Å": 3.78, "neighbours": 2, "spins": "opposed", "J_meV": -5.39}, {"pair": "Mn1–Mn2", "distance_Å": 5.65, "neighbours": 2, "spins": "opposed", "J_meV": 0.03}, {"pair": "Mn2–Mn2", "distance_Å": 6.0, "neighbours": 2, "spins": "parallel", "J_meV": 0.06}, {"pair": "Mn2–Mn2", "distance_Å": 6.04, "neighbours": 2, "spins": "parallel", "J_meV": 0.06}, {"pair": "Mn1–Mn1", "distance_Å": 6.02, "neighbours": 4, "spins": "parallel", "J_meV": 0.07}, {"pair": "Mn1–Mn1", "distance_Å": 6.18, "neighbours": 2, "spins": "parallel", "J_meV": 0.05}]}, "structure": {"cell": {"a": 13.706, "b": 6.181, "c": 10.332, "beta": 103.42}, "sites": [["K", "8f", 0.0784, 0.2392, 0.4432], ["Mn", "4c", 0.25, 0.25, 0], ["Mn", "4e", 0, 0.7468, 0.25], ["O", "8f", 0.2389, 0.3165, 0.1976], ["H", "8f", 0.1804, 0.4052, 0.2003], ["H", "8f", 0.2035, 0.1059, 0.7496], ["F", "8f", 0.069, 0.4689, 0.6826], ["F", "8f", 0.073, 0.0394, 0.6886], ["F", "8f", 0.1013, 0.2416, 0.9404], ["F", "8f", 0.2476, 0.4642, 0.4643]], "relaxed_in": "r²SCAN+U (U = 1.7 eV on Mn)", "starting_structure": "a measured one from the Crystallography Open Database"}, "ground_state": {"method": "r²SCAN+U", "program": "dft", "energy_above_hull_meV_per_atom": 3, "magnetic_order": "ferrimagnetic"}, "notes_on_the_results": {"notes": ["They are fitted to E = −Σ J e·e over pairs of unit vectors, so a positive J favours parallel spins. There are 7 couplings, out to 6.2 Å, which take in those of longer bonds. Of the couplings, 1 is too small to tell from none, and taken as none. The fit misses the energies by 0.02 meV per spin, where those energies span 11 meV per spin.", "All of one atom's couplings add up to: Mn1 +11.1, Mn2 +10.9 meV. In such a sum each counts as positive where it favours this order. In the model, parallel spins lie 11 meV per spin above this order, with the structure held.", "In the model this order is stable against every small turn, so no spiral, canting or other order lies lower.", "In a classical Monte Carlo (UppASD) it orders at 8.7 K, against 43 K in mean field. Its couplings of over a twentieth of the strongest join the spins only into chains. The Monte Carlo's figure then rests on what little holds the order together, and on the shape of the sample that was simulated, so it isn't given as a value. Whether and where the real crystal orders would also depend on quantum fluctuations and on the anisotropy, which is left out.", "The magnons are from linear spin-wave theory without anisotropy, and long waves travel at 3.1 km/s in the fastest direction and 0.47 in the slowest."]}, "run_times": {"this_property": ["r²SCAN+U single point, 13 runs (spin-polarised): from 14 s (36 atoms, 30 k-points) to 58 s (72 atoms, 12 k-points) on 16 vCPUs (AMD EPYC), summing to 6.9 min.", "UppASD, classical Heisenberg Monte Carlo temperature scan with the model's ground state and spin waves (4 spins and 18 couplings per cell, supercells of some thousands of spins): 20 s on 16 vCPUs (AMD EPYC).", "Together these used 1.9 vCPU-hours."]}}